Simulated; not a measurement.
{"material": "amorphous Si₇₂Ba₂₈ oxide", "nominal_atomic_percent": {"Ba": 10.29, "O": 63.24, "Si": 26.47}, "how_its_cells_were_made": "The learned potential PET-MAD-S 1.6 cooled 6 melts of about 98 atoms (starting temperature 3900 to 4300 K) at 86 to 95 K/ps, with its pressure corrected to DFT's, to 45% of their starting temperature, and then to 300 K in a few ps. VASP, in r²SCAN+rVV10 without spin, then relaxed each glass's atoms and volume at 0 K. Springs kept the hot anions from pairing. So fast a quench leaves more disorder than a real glass has, and the composition may really crystallise or unmix.", "cell": "Number 4 of 6. One cell's values scatter about the glass's.", "atoms_in_the_cell": {"Ba": 10, "O": 62, "Si": 26}, "structure": {"method": "A learned potential's quench, last relaxed in r²SCAN+rVV10 by our DFT code.", "cubic_cell_side_angstrom": 11.396, "positions_angstrom": {"Ba": [[6.49, 7.65, 8.16], [9.02, 8.23, 0.66], [8.2, 1.71, 6.13], [4.57, 8.43, 4.39], [0.28, 0.19, 5.2], [1.76, 4.12, 2.78], [2.58, 9.54, 8.48], [5.56, 1.92, 10.54], [5.08, 1.01, 3.8], [8.26, 3.64, 2.36]], "O": [[0.49, 5.06, 5.34], [4.89, 4.11, 6.78], [8.54, 9.83, 9.14], [6.11, 4.37, 4.47], [1.86, 10.06, 0.8], [8.74, 8.81, 4.2], [2.02, 1.13, 9.87], [4.13, 5.44, 0.34], [1.61, 6.74, 1.41], [10.9, 4.22, 1.36], [5.05, 7.89, 1.06], [0.53, 2.75, 8.31], [1.82, 5.45, 10.52], [8.34, 10.4, 2.07], [6.57, 6.39, 11.13], [1.71, 7.66, 3.92], [11.36, 8.64, 2.12], [8.85, 5.43, 0.27], [3.13, 2.56, 8.01], [7.11, 2.7, 8.59], [0.11, 11.19, 2.3], [0.71, 1.83, 0.7], [1.29, 7.25, 6.58], [0.15, 2.13, 3.3], [4.38, 3.37, 2.75], [4.58, 8.2, 9.79], [7.83, 5.24, 9.23], [11.01, 6.5, 11.21], [1.58, 8.11, 10.33], [5.65, 0.86, 6.47], [7.86, 0.2, 11.1], [3.82, 5.77, 3.79], [6.88, 3.77, 11.38], [5.74, 6.57, 6.05], [8.95, 0.09, 4.38], [9.75, 6.67, 5.44], [3.68, 10.52, 2.76], [2.88, 3.21, 11.21], [4.05, 4.62, 9.25], [11.17, 8.89, 5.16], [1.65, 0.47, 7.36], [9.47, 3.6, 7.83], [6.23, 11.16, 9.01], [2.48, 4.98, 7.09], [7.41, 4.62, 6.73], [4.38, 10.26, 0.14], [5.94, 5.6, 2.21], [10.55, 4.1, 10.12], [9.59, 1.36, 1.44], [6.71, 9.28, 10.86], [9.52, 4.25, 4.39], [11.03, 6.26, 3.21], [6.51, 10.23, 4.01], [5.01, 9.64, 7.17], [10.61, 9.99, 0.06], [0.04, 5.33, 7.95], [2.29, 9.51, 5.7], [9.23, 8.68, 6.91], [7.49, 10.5, 6.88], [7.0, 1.33, 1.91], [9.95, 11.33, 7.24], [3.19, 0.94, 0.87]], "Si": [[2.12, 1.76, 11.36], [9.67, 8.27, 5.4], [7.35, 10.52, 10.01], [3.26, 10.72, 1.26], [10.45, 4.98, 0.08], [0.28, 10.0, 1.19], [3.64, 4.07, 7.75], [1.31, 8.34, 5.36], [8.08, 10.3, 3.76], [4.94, 4.75, 3.32], [10.87, 3.93, 8.56], [5.94, 10.92, 7.28], [7.51, 5.08, 10.82], [3.22, 4.71, 10.65], [5.38, 6.31, 0.87], [1.07, 5.65, 6.75], [11.15, 1.36, 1.98], [8.94, 10.17, 7.55], [10.46, 5.48, 4.58], [1.23, 6.85, 11.15], [8.2, 0.46, 1.33], [0.74, 7.33, 2.66], [5.09, 8.87, 11.11], [1.78, 1.69, 8.33], [7.89, 3.99, 8.16], [6.01, 5.01, 5.98]]}}, "density": {"method": "The volume that VASP's r²SCAN+rVV10 gave after the learned potential's quench.", "known_error": "It was 4% from the measured density (root mean square) in 45 oxide glasses and dense films.", "g_per_cm3": 3.47}, "thermal_conductivity": {"method": "Calculated by the harmonic theory of Allen and Feldman, in r²SCAN+rVV10 without spin, by our plane-wave PAW DFT code. That relaxed the cell's atoms again at its volume, to 0.003 eV/Å, and found its force constants by perturbation theory, at 500 eV and Γ. They were interpolated to 4×4×4 wavevectors, with the long-ranged forces of the Born charges. A mode's diffusivity sums its couplings to the others by the heat flux, and we gave that sum's delta function a Gaussian's standard deviation of 1.4 meV, which is four spacings of the lower half of the modes. The modes have Bose–Einstein statistics, and the structure is frozen at every temperature. Anharmonicity, the long free paths of sound waves, any electrons' heat and a film's interfaces are left out.", "known_error": "It usually reads low, and it failed its check on films. For about 55 bulk oxide glasses at room temperature, it gave a median 0.8 of the measured value, and 0.65 to 1.1 for eight in ten. About a quarter of those were measured as diffusivities, which we multiplied by our own heat capacities. For 19 oxide and nitride films the median was 0.8 too, but that range was 0.5 to 1.6, and it predicted the changes between one laboratory's films no better than assuming none. In–Zn and In–Ga–Zn oxides read 0.45 to 0.75, and no oxide of Hf or Zr could be checked. Other temperatures are nearly unchecked, and the cold values can be much lower still, as Si₃N₄'s was at 100 K.", "at_300_k_w_per_m_k": 0.623, "along_x_y_and_z_at_300_k_w_per_m_k": [0.601, 0.561, 0.708], "by_temperature_w_per_m_k": {"100 K": 0.332, "150 K": 0.443, "200 K": 0.522, "250 K": 0.58, "300 K": 0.623, "400 K": 0.685, "500 K": 0.723, "600 K": 0.749}}, "dielectric_response": {"method": "Perturbation theory in r²SCAN+rVV10 by our DFT code, on a shifted 2×2×2 mesh, with the ions' part from the harmonic modes at Γ. One soft mode can dominate that part in a cell.", "known_error": "These weren't themselves checked against measurements. In 356 oxide cells both constants were a median 2% above those of a method in VASP, whose static constant erred by about 25% against measured oxides. That one was 1.6 to 1.8 times too high for five of nine films with much La or Zr, and only 0.4 to 0.6 of the four highest measured constants, those of Nb₂O₅, SrTa₂O₆, LaLuO₃ and a bismuth borate.", "electronic_dielectric_constant": 2.58, "static_dielectric_constant": 7.98, "mean_born_charges_e": {"Ba": 2.62, "O": -1.75, "Si": 3.16}}, "run_times": ["r²SCAN+rVV10 relaxation, perturbation theory with a field and Allen–Feldman sums in our DFT code (98 atoms): 419 s on 16 vCPUs (AMD EPYC)."]}